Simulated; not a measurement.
{"formula": "SrCrO4", "space_group": "P2_1/c", "property": "Seebeck coefficient against doping and temperature", "of": {"carriers": "holes"}, "method": {"name": "Boltzmann equation at a constant relaxation time, on HSE06's bands with spin–orbit coupling, as our own script fitted them to its levels and r²SCAN's", "program": "The DFT code and BoltzTraP2 26.3.1", "known_error": "In our only tests with gaps over 1 eV in r²SCAN, on three oxides and TiCoSb, whose gaps reach 2.2 eV, it fell short of all 14 measured coefficients, typically by a third."}, "notes": ["BoltzTraP2 interpolated the bands from 95 k-points that symmetry leaves distinct, and misses further points near the edges by about 3 meV.", "Each mass is that of one parabolic band with as many holes and the same conductivity or Seebeck coefficient.", "The values without an axis are for grains of all orientations side by side. In so low a symmetry the axes are the conductivity's principal ones, which are found anew at each doping and temperature.", "While one sign of carrier conducts, the coefficient depends on how the relaxation time changes with energy, and not on its length. The second set of values has scattering in proportion to the density of states, which in doped crystals missed measurements by more, nearly always falling short, and sometimes had the wrong sign.", "Doping only moves the Fermi level in the static crystal's bands, which is crude at 10²¹ per cm³. Phonon drag and polarons are left out, and whether the crystal can be so doped or so heated isn't calculated.", "The remaining notes are on the crystal's structure and ground state.", "In a chromate or an alkali metal's vanadate, the gap in r²SCAN can be too wide, as four were by 15 to 23% in our tests."], "caution": "Some of these results are doubtful; see the notes after them.", "values": {"net_doping_per_cm3": [1e+18, 1e+19, 1e+20, 1e+21], "seebeck_coefficient_microvolt_per_K": {"300 K": [706, 508, 314, 141], "600 K": [793, 595, 397, 203], "900 K": [836, 638, 440, 243]}, "seebeck_coefficient_with_scattering_by_density_of_states_microvolt_per_K": {"300 K": [614, 416, 222, 56], "600 K": [729, 531, 334, 148], "900 K": [788, 590, 392, 199]}, "seebeck_coefficient_by_axis_microvolt_per_K": {"best conducting": {"300 K": [696, 498, 303, 128], "600 K": [781, 583, 385, 192], "900 K": [830, 632, 434, 241]}, "second": {"300 K": [703, 505, 311, 138], "600 K": [782, 584, 386, 189], "900 K": [820, 622, 423, 225]}, "third": {"300 K": [746, 549, 354, 183], "600 K": [838, 640, 442, 245], "900 K": [869, 671, 472, 270]}}, "conductivity_over_relaxation_time_1e18_per_ohm_m_s": {"300 K": [0.0047, 0.047, 0.45, 3.4], "600 K": [0.0025, 0.025, 0.25, 2.2], "900 K": [0.0017, 0.017, 0.17, 1.6]}, "conductivity_over_relaxation_time_by_axis_1e18_per_ohm_m_s": {"best conducting": {"300 K": [0.0063, 0.062, 0.6, 4.4], "600 K": [0.003, 0.03, 0.3, 2.6], "900 K": [0.002, 0.02, 0.2, 1.8]}, "second": {"300 K": [0.0058, 0.057, 0.55, 4.2], "600 K": [0.0029, 0.029, 0.29, 2.5], "900 K": [0.0019, 0.019, 0.19, 1.7]}, "third": {"300 K": [0.002, 0.02, 0.2, 1.8], "600 K": [0.0015, 0.015, 0.15, 1.5], "900 K": [0.0013, 0.013, 0.13, 1.2]}}, "fermi_level_below_the_valence_band_top_eV": {"300 K": [-0.15, -0.09, -0.03, 0.04], "600 K": [-0.37, -0.26, -0.14, -0.01], "900 K": [-0.62, -0.44, -0.26, -0.07]}, "conductivity_mass_in_electron_masses": {"300 K": [6.0, 6.1, 6.3, 8.2], "600 K": [11, 11, 11, 13], "900 K": [16, 16, 16, 18]}, "seebeck_mass_in_electron_masses": {"300 K": [5.2, 5.2, 5.3, 5.6], "600 K": [5.1, 5.1, 5.1, 4.9], "900 K": [4.7, 4.7, 4.7, 4.6]}, "highest_power_factor_over_relaxation_time_1e10_W_per_m_K2_s": {"300 K": 7.1, "600 K": 9.0, "900 K": 9.4}, "doping_at_that_power_factor_per_cm3": {"300 K": 7e+20, "600 K": 1e+21, "900 K": 1e+21}, "seebeck_coefficient_at_that_power_factor_microvolt_per_K": {"300 K": 170, "600 K": 203, "900 K": 243}, "gap_of_these_bands_eV": 4.27}, "structure": {"cell": {"a": 6.734, "b": 7.392, "c": 8.595, "beta": 126.57}, "sites": [["Sr", "4e", 0.1709, 0.1578, 0.2731], ["Cr", "4e", 0.3119, 0.6652, 0.1971], ["O", "4e", 0.1199, 0.6618, 0.6197], ["O", "4e", 0.2003, 0.5046, 0.2568], ["O", "4e", 0.33, 0.6019, 0.0238], ["O", "4e", 0.4071, 0.2202, 0.1217]], "relaxed_in": "r²SCAN", "starting_structure": "a measured one from the Crystallography Open Database"}, "ground_state": {"method": "r²SCAN", "program": "dft", "energy_above_hull_meV_per_atom": 0, "magnetic_order": "none"}, "notes_on_the_results": {"notes": ["The holes are so heavy that they may hop rather than move in bands, which the calculation assumes.", "The bands are r²SCAN's, corrected by a fit to HSE06's own levels at 36 k-points. Near the edges the fit misses a point that is left out of it by about 3 meV, on average.", "The bands have a gap of 4.27 eV, against a gap of 3.13 eV in r²SCAN with spin–orbit coupling.", "Within 0.3 eV of their top, the valence bands have maxima at the zone-boundary point k = (0.5, 0, 0) (one valley), at Γ (one valley, 0.05 eV lower), at the zone-boundary point k = (0, 0.5, 0) (one valley, 0.09 eV lower), at a point near k = (0.22, 0, −0.35) (2 valleys, 0.10 eV lower) and further off at other points. Here k is in the reciprocal axes of the conventional cell. Valleys with a barrier of under 15 meV between them count as one.", "The highest power factor is sought among the dopings of 10¹⁷ to 10²¹ per cm³ that give the coefficient the carriers' own sign, and leave the Fermi level within 0.5 eV of the gap. At 600 and 900 K it is still rising at one of those limits."]}, "run_times": {"this_property": ["r²SCAN+SOC single point with band energies, 5 runs (24 atoms, 36 k-points): from 18 s (bands at 6 k-points) to 50 s (bands at 42 k-points) on 16 vCPUs (AMD EPYC), summing to 3.0 min.", "Gaussian-process model of a hybrid's correction to the bands, 3 runs: 1 to 2 s each on 4 vCPUs (AMD EPYC), summing to 5 s.", "HSE06+SOC single point with band energies, 3 runs (24 atoms, 12 k-points, light settings): from 63 s (bands at 9 k-points) to 95 s (bands at 12 k-points) on 32 vCPUs (AMD EPYC), summing to 3.8 min.", "BoltzTraP2, band interpolation and Boltzmann transport (24 atoms, 22 bands, 95 irreducible k-points): 7 s on 4 vCPUs (AMD EPYC).", "BoltzTraP2, band interpolation and search for valleys (24 atoms, 22 bands, 95 irreducible k-points): 3 s on 4 vCPUs (AMD EPYC).", "Together these used 2.8 vCPU-hours."]}}